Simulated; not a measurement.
{"formula": "SrCa2Se3", "space_group": "P-3m1", "property": "point defect", "of": {"defect": "interstitial H"}, "method": {"name": "HSE06 supercell at one k-point, with the atoms held where r²SCAN+rVV10 left them after a search in PBEsol, and corrected for its size", "program": "VASP 6.6.1, with our DFT code for the band gap and the permittivities, and pydefect 0.10.1 for the correction", "known_error": "Hydrogen's levels were 0.09 eV from measured ones on average in eight semiconductors."}, "notes": ["Charges from +1 to −1 were calculated, in a supercell of 54 atoms whose images lie 12.8 Å apart. There, at one mean-value k-point, away from Γ, VASP relaxed twelve defect structures with PBEsol, and then, with r²SCAN+rVV10, the best at each charge that the defect held. A relaxation stops, often at its first step in the second functional, once it is predicted to gain under 4 meV more in the first or 8 meV in the second, and that gain is counted. One that runs out of steps may have up to 50 meV left. The size correction (after Kumagai and Oba) uses a static permittivity of 10.6 to 10.7 by axis.", "Only its likeliest places were calculated, so a lower one may have been missed. Only the nearest neighbours are listed, so longer bonds may be left out.", "The remaining notes are on the crystal's structure and ground state.", "The gap in r²SCAN+rVV10 is typically 20 to 30% too narrow, by our tests."], "caution": "Some of these results are doubtful; see the notes after them.", "values": {"host_band_gap_eV": 2.97, "stable_charges": [1, -1], "transition_levels": [{"charges": "+1/-1", "above_valence_band_eV": 1.65, "below_conduction_band_eV": 1.32}]}, "structure": {"cell": {"a": 4.255, "c": 10.437}, "sites": [["Sr", "1a", 0, 0, 0], ["Ca", "2d", "1/3", "2/3", 0.3388], ["Se", "1b", 0, 0, 0.5], ["Se", "2d", "1/3", "2/3", 0.8217]], "relaxed_in": "r²SCAN+rVV10", "starting_structure": "a calculated one from the Open Quantum Materials Database"}, "ground_state": {"method": "r²SCAN+rVV10", "program": "our DFT code", "energy_above_hull_meV_per_atom": 9, "magnetic_order": "none"}, "notes_on_the_results": {"notes": ["VASP then ran HSE06 on three of the defect's structures and on the perfect cell, with the atoms held. Those are the states that were stable in r²SCAN or might become so, and the hybrid hasn't tested any other charge. The valence-band top is the perfect cell's highest level, moved by r²SCAN's step from its k-point to the true top, and the gap of 3.0 eV is HSE06's by our DFT code.", "As the Fermi level rises through the gap, the defect's charge goes from +1 to −1. (+1/−1) lies 1.65 eV above the valence-band top and 1.32 eV below the conduction-band bottom. It takes more than one electron at once (negative U), and there the charge 0 lies 0.50 eV higher.", "Counting from the valence-band top, the study from r²SCAN+rVV10's energies, in the same gap, has (+1/−1) at 1.56 eV.", "At a charge of +1, it has 1 Se at 1.55 Å. At a charge of −1, it has 1 Ca at 2.37 Å, 3 Sr at 2.42 Å and 3 Se at 2.84 Å.", "HSE06 often makes so wide a gap too narrow, by a few tenths of an eV or, in the widest, by over 2 eV, so levels may lie further from one edge or both than is given, and one just inside the true gap may be missed."]}, "run_times": {"this_property": ["Our DFT code, r²SCAN single point, 2 runs (6 atoms): 6 s (81 k-points) and 8 s (243 k-points) on 4 vCPUs (AMD EPYC).", "Our DFT code, r²SCAN single point with band energies, 2 runs (6 atoms, 81 k-points): 7 s (bands at 11 k-points) and 13 s (bands at 58 k-points) on 4 vCPUs (AMD EPYC).", "Our DFT code, HSE06 single point with band energies (6 atoms, 81 k-points, bands at 1 k-point): 24 s on 16 vCPUs (AMD EPYC).", "Our DFT code, r²SCAN single point with band energies (6 atoms, 144 k-points, bands at 4 k-points): 8 s on 4 vCPUs (Intel Xeon).", "Our DFT code, r²SCAN DFPT Γ-point phonons, permittivity and Born charges with their ground state (6 atoms, 81 k-points, further k-points of its own for the field's response): 14 s on 16 vCPUs (AMD EPYC).", "pydefect, finite-size charge corrections, 14 runs: 1 to 3 s each on 4 vCPUs, summing to 28 s.", "Its runs, timed or not, include those on the perfect crystal, and the semilocal search for the defect's structures."]}}